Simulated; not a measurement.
{"formula": "Ca3Pt5Zn6", "space_group": "Pmmn", "property": "plasma frequency and Fermi velocity", "method": {"name": "r²SCAN", "program": "The DFT code and BoltzTraP2 26.3.1", "known_error": "In our tests on 28 metals, its plasma frequencies missed the measured ones by 13% in the median and were mostly too high, most of all in the magnets Fe and FeSn, at 1.7 and 2.6 times the measured."}, "notes": ["BoltzTraP2 interpolated the bands from 1328 irreducible k-points. The sums over the Fermi surface are at 300 K, without spin–orbit coupling. The plasma frequency is Drude's, unscreened. All electrons are taken to have one mean free path λ, which isn't calculated. Correlations that make electrons heavier are left out."], "structure": {"origin_choice": 2, "cell": {"a": 4.238, "b": 12.685, "c": 9.334}, "sites": [["Ca", "2a", 0.25, 0.25, 0.2422], ["Ca", "4e", 0.25, 0.5548, 0.2501], ["Pt", "2a", 0.25, 0.25, 0.7056], ["Pt", "4e", 0.25, 0.1353, 0.9609], ["Pt", "4e", 0.25, 0.59, 0.6335], ["Zn", "2b", 0.25, 0.75, 0.0676], ["Zn", "2b", 0.25, 0.75, 0.4643], ["Zn", "4e", 0.25, 0.0993, 0.52], ["Zn", "4e", 0.25, 0.5677, 0.9111]], "relaxed_in": "r²SCAN", "starting_structure": "a calculated one from the Alexandria database"}, "values": {"plasma_frequency_eV": 3.98, "rms_fermi_velocity_1e5_m_per_s": 5.54, "resistivity_times_mean_free_path_1e-16_ohm_m2": 19.0, "lowest_plasma_frequency_eV": 2.87, "highest_plasma_frequency_eV": 5.04, "resistivity_times_mean_free_path_along_best_axis_1e-16_ohm_m2": 11.6, "resistivity_times_mean_free_path_along_worst_axis_1e-16_ohm_m2": 39.2}, "ground_state": {"method": "r²SCAN", "program": "dft", "energy_above_hull_meV_per_atom": 27, "magnetic_order": "none"}, "notes_on_the_results": {"notes": ["The plasma frequency is 5.04 eV along a, 3.73 along b and 2.87 along c, with a root mean square of 3.98. On their own k-mesh, these sums have 0.35 states per eV and atom at the Fermi level.", "The resistivity times λ is 11.6 × 10⁻¹⁶ Ω m² along a, 21.8 along b and 39.2 along c, with a harmonic mean of 19.0."]}, "run_times": {"this_property": ["r²SCAN single point with band energies, 11 runs (28 atoms, 135 k-points): from 57 s (bands at 36 k-points) to 4.3 min (bands at 320 k-points) on 16 vCPUs, summing to 27 min.", "BoltzTraP2, band interpolation and Boltzmann transport, 5 runs (28 atoms): from 5 s (13 bands, 36 irreducible k-points) to 18 s (14 bands, 1,328 irreducible k-points) on 4 vCPUs (Intel Xeon), summing to 46 s.", "Together these used 7.3 vCPU-hours."]}}